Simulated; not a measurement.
{"formula": "C11H12ClNO3", "space_group": "P-1", "property": "refractive index and optical absorption", "method": {"name": "r²SCAN+rVV10 by independent particles, moved to HSE06's gap, without excitons, local fields, phonons or spin–orbit coupling", "program": "dft", "known_error": "In our tests on three crystals of molecules or rare-gas atoms the refractive index was 6 to 9% too high, partly because their relaxed cells are denser than the measured ones."}, "notes": ["Local fields, which are strong in a molecule or a molecular ion, would lower the index most along its bonds, and can halve the birefringence, though they hardly changed a carbonate's.", "The onsets rest on HSE06's gap, which is too narrow in such crystals, and leave out excitons, which lower a real edge and so take back much of that error, or reverse it. In our two tests, that gap lay 0.3 and 0.4 eV above the measured edge of absorption.", "Coordinates of k are in the reciprocal axes of the conventional cell.", "The remaining notes are on the crystal's structure and ground state.", "In a crystal of molecules, the gap in r²SCAN+rVV10 was typically 35 to 45% narrower than by G₀W₀ in our tests."], "structure": {"cell": {"a": 6.731, "b": 8.732, "c": 9.447, "alpha": 74.4, "beta": 83.33, "gamma": 82.62}, "sites": [["C", "2i", 0.0331, 0.1956, 0.4733], ["C", "2i", 0.0837, 0.2988, 0.6781], ["C", "2i", 0.1071, 0.6172, 0.3308], ["C", "2i", 0.1526, 0.2058, 0.5796], ["C", "2i", 0.1571, 0.7205, 0.5321], ["C", "2i", 0.1986, 0.1506, 0.9239], ["C", "2i", 0.213, 0.3024, 0.7959], ["C", "2i", 0.2286, 0.6264, 0.436], ["C", "2i", 0.258, 0.3136, 0.0917], ["C", "2i", 0.2718, 0.4537, 0.9554], ["C", "2i", 0.3228, 0.1616, 0.0439], ["H", "2i", 0.0408, 0.144, 0.9666], ["H", "2i", 0.0849, 0.1251, 0.3956], ["H", "2i", 0.1027, 0.3129, 0.1407], ["H", "2i", 0.1591, 0.5427, 0.2565], ["H", "2i", 0.2178, 0.5666, 0.9824], ["H", "2i", 0.25, 0.0454, 0.8828], ["H", "2i", 0.3016, 0.1412, 0.5861], ["H", "2i", 0.3543, 0.3244, 0.1731], ["H", "2i", 0.371, 0.3068, 0.7496], ["H", "2i", 0.3757, 0.5604, 0.444], ["H", "2i", 0.428, 0.4601, 0.9066], ["H", "2i", 0.4828, 0.1549, 0.0065], ["O", "2i", 0.1494, 0.4413, 0.8466], ["O", "2i", 0.2209, 0.8102, 0.7296], ["O", "2i", 0.4559, 0.6589, 0.6415], ["N", "2i", 0.2857, 0.7304, 0.6421], ["Cl", "2i", 0.2997, 0.9874, 0.2002]], "relaxed_in": "r²SCAN+rVV10", "starting_structure": "a measured one from the Crystallography Open Database"}, "values": {"refractive_index_at_long_wavelengths": 1.75, "electronic_permittivity": 3.07, "refractive_index_at_589_nm": 1.8, "refractive_index_at_589_nm_by_polarisation": {"at 46° from b": 1.6, "at 48° from b": 1.84, "at 34° from c": 1.96}, "birefringence_at_long_wavelengths": 0.293, "birefringence_at_589_nm": 0.362, "abbe_number": 17, "onset_of_direct_absorption_at_1_per_μm_eV": 3.61, "onset_above_band_gap_eV": 0.07, "onset_of_direct_absorption_at_10_per_μm_eV": 3.62, "direct_absorption_at_589_nm_per_μm": 0, "efficiency_of_an_ideal_solar_cell_0.5_μm_thick_by_direct_absorption_percent": 0.8}, "ground_state": {"method": "r²SCAN+rVV10", "program": "dft", "energy_above_hull_meV_per_atom": 343, "magnetic_order": "none"}, "notes_on_the_results": {"notes": ["Every transition is moved up by 0.93 eV, which makes the least direct gap 3.61 eV, as in HSE06. The band gap in HSE06 is 3.55 eV, and without phonons nothing is absorbed between the two.", "The transition across r²SCAN+rVV10's least direct gap, at a point near k = (0.21, 0.47, 0.45), is weak: its Kane energy 2|p|²/m is 0.57 eV, as a mean over polarisations. The first transition at that point whose mean Kane energy is 1 eV or more lies 2.60 eV higher. But absorption is strong just above that gap, so the transition across the least direct gap doesn't describe the edge.", "Some polarisation reaches 1 per μm at 3.61 eV, and at 3.89 eV all of them do, a spread of 0.28 eV. The first polarisation lies at 26° from c and the last at 45° from a, 83° apart.", "Up to 11 eV, the mean ε₂, smoothed by 0.1 eV, has 6 peaks, of which the lowest in energy and the most prominent are 1.6 at 3.7 eV, 2.0 at 4.4 eV, 1.9 at 5.6 eV and 2.6 at 6.5 eV."]}, "run_times": {"this_property": ["HSE06 single point with band energies (56 atoms, 18 k-points, bands at 9 k-points): 31 s on 32 vCPUs (AMD EPYC).", "r²SCAN+rVV10 single point with independent-particle optics (56 atoms, 36 k-points, 18-point k-mesh for the optics, 217 bands, k·p interpolation between the k-points): 48 s on 16 vCPUs (AMD EPYC).", "r²SCAN+rVV10 single point with independent-particle optics (56 atoms, 36 k-points, 1 k-point for the optics, 78 empty bands): 30 s on 16 vCPUs (AMD EPYC).", "Together these used 37 vCPU-minutes."]}}